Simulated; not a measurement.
{"formula": "DyAsS", "space_group": "Pnma", "property": "relaxed structure and formation energy", "method": {"name": "r²SCAN", "program": "our DFT code", "known_error": "On compounds of trivalent lanthanides with 4f in the core in our tests, it missed measured volumes by 1.5% and five formation enthalpies by 0.1 eV per atom on average. Its competing phases and elements may have used one too. Put on one zero, their energies agreed within 0.13 meV per atom in nine of ten, but about one magnetic run in fifty ended in another state."}, "notes": ["A learned potential took the relaxation's first steps, and DFT finished it. No distortion of lower symmetry was looked for, except any that an order of spins or orbitals brings, so the crystal may be unstable against one.", "The hull is built from a list of measured and predicted phases of these elements, in the same method. Most of those were relaxed by a learned potential and then loosely by DFT, which in a few left the potential's cell as it was.", "Dy is calculated as trivalent, with its 4f electrons held in the core, so their moment and levels are left out. Its PAW file is pslibrary's, regenerated with an added f projector that was set by agreement with VASP."], "caution": "Some of these results are doubtful; see the notes after them.", "values": {"formation_energy_eV_per_atom": -1.805, "energy_above_hull_meV_per_atom": 0, "band_gap_eV": 0.0, "states_at_fermi_level_per_eV_per_atom": 0.006, "unenhanced_sommerfeld_coefficient_mJ_per_K2_per_mol_of_atoms": 0.014, "density_g_per_cm3": 7.22, "volume_Å3_per_atom": 20.67, "magnetic_order_without_4f_moments": "none", "dimensions_of_bonding": 3, "is_polar": false, "nearest_neighbours_Å": {"As–As": 2.53, "Dy–S": 2.79}, "neighbours": {"Dy": "5 S (2 at 2.79, 2 at 2.80 and 1 at 2.83 Å) and 4 As (1 at 3.07, 2 at 3.14 and 1 at 3.15 Å)", "As": "4 As (2 at 2.53 and 2 at 2.89 Å, the nearest two 98° apart) and 4 Dy (1 at 3.07, 2 at 3.14 and 1 at 3.15 Å)", "S": "5 Dy (2 at 2.79, 2 at 2.80 and 1 at 2.83 Å)"}, "shortest_distances_of_other_pairs_Å": {"Dy–Dy": 3.81}, "lowest_mixture_of_other_formulas": [{"formula": "Dy2S3", "space_group": "Ia-3", "share_of_atoms": 0.556, "formation_energy_eV_per_atom": -2.404, "structure_is_by_analogy": true}, {"formula": "DyAs", "space_group": "Fm-3m", "share_of_atoms": 0.222, "formation_energy_eV_per_atom": -1.81, "structure_is_from": "the Materials Project"}, {"formula": "As", "share_of_atoms": 0.222}], "energy_above_that_mixture_meV_per_atom": -67}, "structure": {"cell": {"a": 16.946, "b": 3.811, "c": 3.84}, "sites": [["Dy", "4c", 0.1456, 0.25, 0.2347], ["As", "4c", 0.0014, 0.25, 0.7165], ["S", "4c", 0.3129, 0.25, 0.2371]], "relaxed_in": "r²SCAN", "before_relaxation": {"source": "a calculated one from the Open Quantum Materials Database", "space_group": "Pnma", "cell": {"a": 16.989, "b": 3.825, "c": 3.851}, "sites": [["Dy", "4c", 0.146, 0.25, 0.2369], ["As", "4c", 0.001, 0.25, 0.7227], ["S", "4c", 0.3131, 0.25, 0.2389]]}}, "notes_on_the_results": {"notes": ["The states at the Fermi level are averaged over about 0.1 eV. The mesh of k-points doesn't resolve so few, so they and the Sommerfeld coefficient are only rough.", "The formation energy is relative to hcp Dy (with weak ferromagnetic 5d moments in r²SCAN; another order or stacking of that metal may lie slightly lower), black As (not its usual form) and orthorhombic S₈.", "Only estimates put some other structures of this formula higher, so one may still be lower. They rest on stored DFT results in VASP's r²SCAN, shifted by a fit to the scale of our DFT code's r²SCAN. Only the shift depends on structures that a learned potential relaxed. The nearest are in space groups Cmce and P4/nmm, and are estimated to lie about 5 and 10 meV per atom higher.", "The relaxed crystal is itself among the listed phases, one built by analogy with a form of GdAsS.", "Formation energies here have false steps from one lanthanide to the next. The energy above the hull mostly cancels these steps. These calculations overstate the lanthanides' contraction. In our r²SCAN tests against measured cells, insulators' volumes were typically 2% too large with Pr or Nd and 1 to 2% too small with Dy to Tm, against 0.5% too large with Y, La or Lu.", "No moments survive from a start with parallel spins.", "Any gap is under 0.05 eV, as the valence and conduction bands touch or nearly do. They are at most 0.02 eV apart.", "Its bands, in r²SCAN, touch or overlap only slightly, and that functional can close a real gap.", "In r²SCAN the crystal came out without moments, but a metal with much Dy can have a lower state with weak 5d moments, as the element has. Its formation energy, and any height above the hull, would then be slightly too high."]}, "run_times": {"relaxation_and_ground_state": ["The learned potential PET-OMat, first guess at the structure, which DFT may not use (12 atoms): 7 s on 4 vCPUs (Intel Xeon).", "Our DFT code, r²SCAN single point, 4 runs (12 atoms): from 7 s (50 k-points, light settings) to 17 s (192 k-points) on 4 vCPUs (AMD EPYC), summing to 47 s.", "Our DFT code, r²SCAN relaxation (12 atoms, 72 k-points, 8 steps): 23 s on 4 vCPUs (AMD EPYC).", "Our DFT code, r²SCAN relaxation (12 atoms, 160 k-points, 5 steps): 12 s on 16 vCPUs (AMD EPYC).", "Our DFT code, r²SCAN single point with band energies, 3 runs (12 atoms, 98 k-points): from 6 s (bands at 59 k-points) to 14 s (bands at 583 k-points) on 16 vCPUs (AMD EPYC), summing to 32 s.", "Our DFT code, r²SCAN single point with band energies, 2 runs (12 atoms, 98 k-points): 18 s (bands at 9 k-points) and 21 s (bands at 19 k-points) on 4 vCPUs (AMD EPYC).", "Together these used 19 vCPU-minutes."]}}